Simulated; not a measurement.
{"material": "amorphous Be₀.₅Si₀.₅O₁.₀₉N₀.₂₇ on monolayer MoS₂", "family": "amorphous insulators on monolayer channels", "design": {"channel": "MoS2", "host": "Be", "guest": "Si", "share": 0.5, "nitrogen": 0.2}, "what": "one periodic stack of amorphous Be₀.₅Si₀.₅O₁.₀₉N₀.₂₇ and monolayer MoS₂, with two interfaces", "formula": "Be31Mo12H8N18O70S24Si31", "method": "A stack is periodic, with one perfect trigonal prismatic sheet of 12 formula units between the two faces of a film of the insulator. The film was melted and quenched alone by the learned potential PET-MAD, with every mass set to 25 u, and four hydrogens on each face, which extra anions balance (two H₂O in an oxide). Restraints kept it within 21 Å, the anions apart, and each hydrogen on an anion near its face. That potential, with D3's dispersion, laid the sheet on the film and set the stack's height. Then r²SCAN+rVV10 relaxed its atoms for up to about eight steps at Γ, and r²SCAN at one other k-point lined up the sheet and the film's middle by the potentials at their atoms. The insulator's edges are medians over 6 cells of the glass alone, which PET-MAD quenched and r²SCAN relaxed. They are from PBE0 with 1/ε∞ of exact exchange, in one snapshot of PET-MAD's zero-point and 300 K vibrations. The sheet is cut from the 2H crystal, as r²SCAN+rVV10 relaxes that. Its edges are the free sheet's in HSE06, each moved as spin–orbit coupling moves r²SCAN's. The code is our DFT code, but for the crystal, the spin–orbit shifts and the glass's ε∞, which are VASP's.", "check_against_measurements": {"summary": "This method failed its check, against 20 barriers for holes by photoemission on MoS₂ and WS₂ of one or more layers. A change of insulator was 1.31 eV off (root mean square), where 0.5 was allowed and predicting no change gives 1.28. The values were 1.0 eV off, and the worst, one each of TiO₂ and ZnO, 2.5 eV. Three changes of channel on silica were 0.95 eV off, against 0.57. Six conduction edges by internal photoemission were from 0.4 eV too low to 1.4 eV too high. These figures are from before hydrogen was tethered to the anions in the melt. The channel's gap, which the barrier for electrons subtracts, is unchecked, as are the density, the permittivity and the bonds.", "properties": {}}, "caveats": ["The barriers rest on the dipoles of the film's faces, which the potential and the assumed amount of hydrogen set, and the standard errors leave that out. The potential feels no long-range field, and nothing keeps a film unpolarised. So a stack's barriers are for the film's middle, between faces whose own can differ by 2 eV. An insulator that is grown on a sheet may meet it quite differently, and its screening of the sheet's gap isn't included.", "A stack has a gap if r²SCAN gives it over 0.3 eV at its one k-point. The others are averaged in, and the mean is unsound if they are the majority.", "By our own rule, a cell is partly crystallised if its cations' strongest Bragg peak is over half a perfect crystal's. Glassy ones have 0.15 to 0.4 of it, and some lie between.", "The hybrid's gaps of these glasses can miss those of real films by about 2 eV either way. Silica's is 9.9 eV against a measured 8.9 (Afanas'ev and Stesmans, 2000).", "The quick quench leaves defects in some films, such as molecules of water, or silicon with under four anions."], "against_photoemission": "This very pair wasn't compared. In the check's SiO₂ on monolayer MoS₂, the insulator's conduction edge over the channel's valence edge is 1.41 eV above one group's measured value. In the check's SiO₂ on multilayer MoS₂, the insulator's conduction edge over the channel's valence edge is 0.97 eV above one group's measured value. Nitrogen moves the valence edge, and this design may miss by another amount.", "this_stack": {"electron_barrier_ev": 0.534, "hole_barrier_ev": 4.783, "r2scan_gap_at_one_k_point_ev": 0.104}, "mean_of_all_stacks": {"electron_barrier_ev": 2.766, "hole_barrier_ev": 2.542, "percent_with_a_gap": 87.5}, "partly_crystallised": false, "strongest_bragg_peak_of_the_cations": 0.179, "closest_pair_across_without_hydrogen": {"atoms": "S–Be", "angstrom": 2.43}, "hydrogens_on_no_anion": 0, "oxygens_with_two_or_more_hydrogens": 0, "silicons_with_under_four_anions": 1, "quench_ps": 15.0, "structure_from_learned_potential": {"lattice_angstrom": [[11.0, 0.0, 0.0], [-5.5, 9.526, 0.0], [0.0, 0.0, 26.319]], "sites_fractional": [["Mo", 0.1753, 0.6691, 0.0651], ["S", 0.8414, 0.3352, 0.0065], ["S", 0.8427, 0.3357, 0.1247], ["Mo", 0.3408, 0.0016, 0.0658], ["S", 0.0079, 0.669, 0.0062], ["S", 0.0096, 0.6705, 0.1244], ["Mo", 0.1751, 0.1686, 0.0654], ["S", 0.8414, 0.8353, 0.0063], ["S", 0.8427, 0.8367, 0.1243], ["Mo", 0.3419, 0.503, 0.0653], ["S", 0.0088, 0.1693, 0.0063], ["S", 0.0082, 0.1686, 0.1244], ["Mo", 0.5078, 0.8359, 0.0656], ["S", 0.1752, 0.5024, 0.0061], ["S", 0.1753, 0.5031, 0.1243], ["Mo", 0.5084, 0.3361, 0.0663], ["S", 0.1753, 0.0025, 0.0064], ["S", 0.1744, 0.0025, 0.1247], ["Mo", 0.6749, 0.67, 0.0655], ["S", 0.343, 0.3354, 0.0066], ["S", 0.341, 0.3363, 0.1247], ["Mo", 0.8415, 0.002, 0.0652], ["S", 0.5086, 0.6698, 0.0063], ["S", 0.5081, 0.6699, 0.1247], ["Mo", 0.6762, 0.1687, 0.0662], ["S", 0.3416, 0.8364, 0.0062], ["S", 0.3406, 0.8352, 0.1246], ["Mo", 0.8417, 0.5023, 0.0656], ["S", 0.5103, 0.1698, 0.0084], ["S", 0.5083, 0.1685, 0.1252], ["Mo", 0.0084, 0.8365, 0.0653], ["S", 0.6747, 0.5025, 0.0067], ["S", 0.6743, 0.5039, 0.1248], ["Mo", 0.0089, 0.3359, 0.0654], ["S", 0.6746, 0.0027, 0.0066], ["S", 0.6754, 0.002, 0.1248], ["N", 0.6816, 0.5649, 0.796], ["Be", 0.544, 0.9844, 0.4932], ["Be", 0.4102, 0.6456, 0.4958], ["Si", 0.5324, 0.4755, 0.8335], ["Be", 0.7682, 0.9947, 0.5097], ["Be", 0.689, 0.8848, 0.7635], ["O", 0.1136, 0.5853, 0.6898], ["Be", 0.4427, 0.4595, 0.2965], ["O", 0.2484, 0.4106, 0.6096], ["Si", 0.6914, 0.4929, 0.447], ["O", 0.1682, 0.3087, 0.2427], ["O", 0.8464, 0.8477, 0.4194], ["Si", 0.1555, 0.4402, 0.4619], ["Si", 0.2196, 0.6951, 0.7293], ["O", 0.9767, 0.5764, 0.5308], ["Si", 0.2056, 0.9258, 0.4881], ["O", 0.0117, 0.1633, 0.6022], ["Si", 0.2162, 0.7051, 0.825], ["N", 0.2738, 0.632, 0.7793], ["O", 0.3997, 0.301, 0.5482], ["O", 0.3647, 0.0666, 0.3693], ["Si", 0.8663, 0.8033, 0.4738], ["O", 0.7806, 0.091, 0.6619], ["O", 0.1343, 0.0022, 0.7299], ["Be", 0.0839, 0.1835, 0.2734], ["Si", 0.7943, 0.9059, 0.3722], ["Be", 0.3585, 0.41, 0.672], ["O", 0.0328, 0.8402, 0.484], ["O", 0.8127, 0.332, 0.5338], ["N", 0.9424, 0.7885, 0.7975], ["O", 0.2908, 0.0915, 0.489], ["Be", 0.2599, 0.279, 0.827], ["O", 0.8352, 0.3378, 0.6882], ["O", 0.3575, 0.3769, 0.3412], ["O", 0.7624, 0.6384, 0.4838], ["O", 0.4229, 0.3069, 0.8078], ["N", 0.0478, 0.6076, 0.847], ["Si", 0.2757, 0.9032, 0.3784], ["O", 0.8174, 0.9068, 0.6183], ["O", 0.823, 0.5125, 0.2283], ["Si", 0.3363, 0.803, 0.5598], ["Be", 0.9413, 0.2051, 0.3573], ["Be", 0.2535, 0.6379, 0.3845], ["O", 0.2057, 0.0002, 0.8271], ["N", 0.6211, 0.0871, 0.3701], ["N", 0.518, 0.9007, 0.2806], ["Be", 0.9834, 0.4531, 0.6683], ["O", 0.2944, 0.0184, 0.6524], ["Si", 0.262, 0.1111, 0.6936], ["Si", 0.9348, 0.6179, 0.2689], ["O", 0.6567, 0.208, 0.6122], ["O", 0.1803, 0.3376, 0.4223], ["O", 0.7391, 0.6688, 0.6409], ["Si", 0.1579, 0.4755, 0.5798], ["N", 0.5042, 0.8973, 0.2394], ["Si", 0.1099, 0.9073, 0.7802], ["O", 0.4254, 0.9042, 0.607], ["O", 0.612, 0.9624, 0.7664], ["Be", 0.9308, 0.4385, 0.4067], ["Be", 0.4658, 0.4267, 0.5057], ["O", 0.5354, 0.4246, 0.8894], ["O", 0.6868, 0.0173, 0.4684], ["O", 0.7594, 0.0752, 0.5607], ["O", 0.9959, 0.4055, 0.4537], ["O", 0.638, 0.3157, 0.344], ["Be", 0.6041, 0.0312, 0.8167], ["O", 0.604, 0.512, 0.2946], ["Si", 0.6502, 0.498, 0.6439], ["O", 0.9497, 0.7787, 0.5764], ["Si", 0.2138, 0.3546, 0.3607], ["Be", 0.8921, 0.4605, 0.5728], ["O", 0.1484, 0.4118, 0.5234], ["O", 0.4044, 0.1947, 0.7249], ["N", 0.4592, 0.0524, 0.7979], ["O", 0.4408, 0.5489, 0.8188], ["Si", 0.7868, 0.9557, 0.8738], ["O", 0.6548, 0.4459, 0.6994], ["N", 0.8657, 0.5901, 0.3284], ["O", 0.7714, 0.4928, 0.6055], ["O", 0.3672, 0.4939, 0.7177], ["Si", 0.0463, 0.4882, 0.3288], ["O", 0.2681, 0.8665, 0.4443], ["O", 0.9902, 0.7845, 0.256], ["O", 0.8414, 0.9006, 0.5174], ["N", 0.4371, 0.8162, 0.5091], ["O", 0.354, 0.808, 0.3673], ["Si", 0.692, 0.4863, 0.3388], ["Be", 0.3987, 0.4328, 0.5784], ["O", 0.0083, 0.4356, 0.6082], ["Si", 0.7142, 0.1926, 0.6671], ["N", 0.5437, 0.3644, 0.4726], ["O", 0.2387, 0.23, 0.6666], ["Be", 0.0289, 0.7301, 0.5394], ["Si", 0.6855, 0.1864, 0.5535], ["O", 0.3566, 0.8456, 0.7058], ["Si", 0.894, 0.8569, 0.2668], ["N", 0.9093, 0.335, 0.3512], ["Si", 0.3478, 0.0012, 0.8513], ["Be", 0.904, 0.4486, 0.4901], ["N", 0.1497, 0.7683, 0.7722], ["N", 0.4114, 0.1196, 0.8973], ["O", 0.4529, 0.5666, 0.2548], ["Be", 0.7121, 0.0624, 0.4111], ["O", 0.2601, 0.2492, 0.8835], ["N", 0.2864, 0.6063, 0.4469], ["Be", 0.617, 0.63, 0.2553], ["N", 0.7464, 0.8077, 0.7279], ["Be", 0.5407, 0.9145, 0.3547], ["O", 0.0713, 0.5927, 0.38], ["Si", 0.8498, 0.0672, 0.6125], ["Be", 0.7343, 0.2457, 0.3485], ["O", 0.2016, 0.4977, 0.3433], ["O", 0.9905, 0.0276, 0.2462], ["Be", 0.8777, 0.8659, 0.5722], ["Si", 0.9778, 0.6531, 0.7983], ["N", 0.5347, 0.1179, 0.5198], ["O", 0.6284, 0.8412, 0.3673], ["O", 0.1988, 0.343, 0.793], ["O", 0.658, 0.5369, 0.3927], ["Si", 0.7732, 0.7471, 0.783], ["Si", 0.7195, 0.4658, 0.7559], ["Be", 0.1541, 0.2488, 0.6239], ["O", 0.6481, 0.3074, 0.7769], ["Si", 0.4798, 0.2102, 0.7792], ["Si", 0.3169, 0.4983, 0.7749], ["Si", 0.452, 0.2155, 0.5078], ["O", 0.8805, 0.8949, 0.3252], ["O", 0.2532, 0.6448, 0.5808], ["Si", 0.4044, 0.9636, 0.6595], ["O", 0.5505, 0.0784, 0.6908], ["Be", 0.3276, 0.7635, 0.4605], ["O", 0.1156, 0.8398, 0.3638], ["Be", 0.4117, 0.2685, 0.8993], ["O", 0.7422, 0.7685, 0.2428], ["O", 0.0787, 0.2187, 0.3329], ["O", 0.3147, 0.8377, 0.8606], ["O", 0.7242, 0.8398, 0.8196], ["O", 0.4882, 0.449, 0.6305], ["Be", 0.0052, 0.6881, 0.3619], ["Be", 0.7622, 0.8019, 0.6699], ["Be", 0.5219, 0.1554, 0.3639], ["O", 0.8525, 0.0723, 0.3882], ["O", 0.2107, 0.8421, 0.5408], ["O", 0.4429, 0.5434, 0.5265], ["N", 0.6929, 0.0386, 0.8645], ["Be", 0.4945, 0.978, 0.7458], ["O", 0.8876, 0.5343, 0.7569], ["O", 0.0609, 0.5748, 0.2772], ["O", 0.8199, 0.4597, 0.4405], ["Be", 0.842, 0.6551, 0.6049], ["H", 0.0035, 0.0399, 0.2094], ["H", 0.1704, 0.3059, 0.2062], ["H", 0.3842, 0.555, 0.2299], ["H", 0.8425, 0.5282, 0.1923], ["H", 0.0083, 0.5543, 0.8798], ["H", 0.1774, 0.1907, 0.9032], ["H", 0.7058, 0.1033, 0.8942], ["H", 0.4861, 0.1154, 0.9187]]}, "structure_after_r2scan": {"lattice_angstrom": [[11.0, 0.0, 0.0], [-5.5, 9.526, 0.0], [0.0, 0.0, 26.319]], "sites_fractional": [["Mo", 0.2362, 0.6353, 0.0626], ["S", 0.9029, 0.2984, 0.0028], ["S", 0.9026, 0.3006, 0.1235], ["Mo", 0.398, 0.9669, 0.0628], ["S", 0.0692, 0.6351, 0.0036], ["S", 0.0688, 0.6346, 0.1215], ["Mo", 0.2317, 0.128, 0.0621], ["S", 0.9048, 0.8038, 0.0027], ["S", 0.9029, 0.8019, 0.1221], ["Mo", 0.405, 0.471, 0.0615], ["S", 0.0677, 0.1349, 0.0032], ["S", 0.0689, 0.133, 0.123], ["Mo", 0.5708, 0.7984, 0.0626], ["S", 0.2337, 0.467, 0.0037], ["S", 0.2377, 0.4683, 0.1215], ["Mo", 0.5688, 0.3004, 0.0612], ["S", 0.2335, 0.965, 0.0029], ["S", 0.2344, 0.9669, 0.1228], ["Mo", 0.733, 0.6423, 0.0614], ["S", 0.4, 0.299, 0.0025], ["S", 0.4011, 0.3005, 0.12], ["Mo", 0.9033, 0.9679, 0.0628], ["S", 0.5673, 0.6361, 0.0014], ["S", 0.567, 0.6331, 0.1224], ["Mo", 0.7402, 0.1358, 0.0636], ["S", 0.4035, 0.8017, 0.0036], ["S", 0.4031, 0.8005, 0.1216], ["Mo", 0.9053, 0.4628, 0.0622], ["S", 0.571, 0.1318, 0.0044], ["S", 0.569, 0.1352, 0.1211], ["Mo", 0.0704, 0.8038, 0.0628], ["S", 0.7392, 0.4715, 0.0036], ["S", 0.7367, 0.4716, 0.1179], ["Mo", 0.0654, 0.2994, 0.0634], ["S", 0.7367, 0.9692, 0.0043], ["S", 0.7364, 0.9673, 0.1226], ["N", 0.6637, 0.5705, 0.7961], ["Be", 0.5266, 0.9924, 0.4925], ["Be", 0.3978, 0.6576, 0.4982], ["Si", 0.5204, 0.4831, 0.8369], ["Be", 0.7487, 0.9985, 0.5089], ["Be", 0.6706, 0.8941, 0.7652], ["O", 0.1046, 0.5865, 0.6924], ["Be", 0.3992, 0.4383, 0.2834], ["O", 0.2302, 0.4148, 0.6073], ["Si", 0.6685, 0.4938, 0.4441], ["O", 0.2599, 0.2926, 0.2537], ["O", 0.8272, 0.8536, 0.4164], ["Si", 0.1412, 0.4533, 0.4605], ["Si", 0.2048, 0.7008, 0.7316], ["O", 0.9627, 0.5821, 0.5289], ["Si", 0.1849, 0.9335, 0.487], ["O", 0.9933, 0.1672, 0.6075], ["Si", 0.1984, 0.714, 0.828], ["N", 0.2612, 0.6431, 0.7832], ["O", 0.3898, 0.3121, 0.5501], ["O", 0.3542, 0.0713, 0.3661], ["Si", 0.8474, 0.8092, 0.4715], ["O", 0.7543, 0.0891, 0.6618], ["O", 0.1148, 0.0104, 0.7323], ["Be", 0.1129, 0.1897, 0.2754], ["Si", 0.7883, 0.9206, 0.3687], ["Be", 0.3568, 0.4183, 0.6794], ["O", 0.0158, 0.8569, 0.4792], ["O", 0.7983, 0.3399, 0.5346], ["N", 0.9235, 0.7945, 0.7979], ["O", 0.2766, 0.0996, 0.4892], ["Be", 0.2474, 0.2925, 0.8348], ["O", 0.8225, 0.3426, 0.6885], ["O", 0.352, 0.411, 0.3408], ["O", 0.7451, 0.643, 0.4782], ["O", 0.4068, 0.3148, 0.8123], ["N", 0.0287, 0.6149, 0.8489], ["Si", 0.262, 0.9082, 0.3765], ["O", 0.7907, 0.9055, 0.6172], ["O", 0.8123, 0.5125, 0.2279], ["Si", 0.3171, 0.811, 0.5603], ["Be", 0.9338, 0.2184, 0.3537], ["Be", 0.2787, 0.6571, 0.3837], ["O", 0.1881, 0.0067, 0.8291], ["N", 0.6144, 0.1002, 0.3679], ["N", 0.5173, 0.9255, 0.278], ["Be", 0.9689, 0.464, 0.6682], ["O", 0.2771, 0.0303, 0.6548], ["Si", 0.2439, 0.1206, 0.6965], ["Si", 0.9183, 0.6286, 0.2662], ["O", 0.6399, 0.2141, 0.6126], ["O", 0.1623, 0.3485, 0.4202], ["O", 0.7392, 0.6776, 0.6472], ["Si", 0.1421, 0.4817, 0.5787], ["N", 0.5322, 0.9361, 0.2368], ["Si", 0.0922, 0.9138, 0.7819], ["O", 0.4019, 0.9117, 0.6082], ["O", 0.5966, 0.9752, 0.769], ["Be", 0.9091, 0.4459, 0.4071], ["Be", 0.4517, 0.4369, 0.5077], ["O", 0.5317, 0.4372, 0.8926], ["O", 0.6688, 0.0216, 0.4664], ["O", 0.7433, 0.0807, 0.5599], ["O", 0.9802, 0.4154, 0.4529], ["O", 0.6243, 0.3224, 0.3391], ["Be", 0.5777, 0.0304, 0.8205], ["O", 0.5756, 0.5053, 0.2879], ["Si", 0.6418, 0.5068, 0.6429], ["O", 0.9258, 0.7795, 0.5748], ["Si", 0.2049, 0.3762, 0.3599], ["Be", 0.878, 0.4716, 0.5741], ["O", 0.1355, 0.423, 0.5214], ["O", 0.3843, 0.2017, 0.7293], ["N", 0.4403, 0.0589, 0.801], ["O", 0.4278, 0.5577, 0.8248], ["Si", 0.7051, 0.8999, 0.8831], ["O", 0.6354, 0.4471, 0.6995], ["N", 0.8409, 0.6074, 0.324], ["O", 0.7724, 0.5061, 0.6088], ["O", 0.3547, 0.5005, 0.724], ["Si", 0.0295, 0.5066, 0.3315], ["O", 0.2498, 0.8744, 0.4426], ["O", 0.9791, 0.7955, 0.2522], ["O", 0.8128, 0.8976, 0.5157], ["N", 0.418, 0.8258, 0.5093], ["O", 0.3478, 0.8187, 0.3663], ["Si", 0.6685, 0.4918, 0.3333], ["Be", 0.3844, 0.4423, 0.5815], ["O", 0.9946, 0.443, 0.6076], ["Si", 0.6976, 0.1991, 0.6679], ["N", 0.5214, 0.371, 0.4716], ["O", 0.2269, 0.2449, 0.6702], ["Be", 0.0099, 0.7296, 0.5438], ["Si", 0.6712, 0.1948, 0.5541], ["O", 0.3404, 0.8553, 0.7085], ["Si", 0.8882, 0.8724, 0.2645], ["N", 0.8975, 0.3448, 0.3495], ["Si", 0.3297, 0.0103, 0.8549], ["Be", 0.8849, 0.4531, 0.4905], ["N", 0.1319, 0.7739, 0.7742], ["N", 0.4006, 0.1314, 0.8999], ["O", 0.4371, 0.5806, 0.25], ["Be", 0.7039, 0.0751, 0.4103], ["O", 0.2542, 0.2677, 0.8912], ["N", 0.2776, 0.6187, 0.4456], ["Be", 0.5993, 0.6393, 0.2553], ["N", 0.7305, 0.821, 0.7292], ["Be", 0.5362, 0.9314, 0.3507], ["O", 0.0276, 0.5959, 0.3821], ["Si", 0.8297, 0.0687, 0.6133], ["Be", 0.7247, 0.2581, 0.346], ["O", 0.1879, 0.5197, 0.3453], ["O", 0.9978, 0.0456, 0.2438], ["Be", 0.842, 0.8531, 0.5715], ["Si", 0.958, 0.6579, 0.7996], ["N", 0.5225, 0.1285, 0.5192], ["O", 0.6232, 0.8563, 0.3602], ["O", 0.1841, 0.3552, 0.8008], ["O", 0.6349, 0.5345, 0.389], ["Si", 0.7538, 0.7527, 0.7831], ["Si", 0.7014, 0.4707, 0.7557], ["Be", 0.1381, 0.2594, 0.6272], ["O", 0.6307, 0.3146, 0.7791], ["Si", 0.4626, 0.2179, 0.7831], ["Si", 0.303, 0.5082, 0.7809], ["Si", 0.4374, 0.2245, 0.5087], ["O", 0.8851, 0.9207, 0.3229], ["O", 0.2399, 0.6516, 0.5799], ["Si", 0.3843, 0.9717, 0.6613], ["O", 0.5322, 0.0877, 0.6923], ["Be", 0.308, 0.7721, 0.4616], ["O", 0.1044, 0.8454, 0.3587], ["Be", 0.4054, 0.2841, 0.9105], ["O", 0.7305, 0.7808, 0.2455], ["O", 0.0758, 0.2431, 0.3271], ["O", 0.2954, 0.8462, 0.864], ["O", 0.6986, 0.8398, 0.8204], ["O", 0.4753, 0.4654, 0.6337], ["Be", 0.9789, 0.6989, 0.3603], ["Be", 0.7487, 0.8093, 0.6711], ["Be", 0.5108, 0.1636, 0.3606], ["O", 0.8458, 0.0862, 0.386], ["O", 0.1894, 0.8466, 0.5391], ["O", 0.4285, 0.5535, 0.5281], ["N", 0.6408, 0.0102, 0.8717], ["Be", 0.4789, 0.9907, 0.7475], ["O", 0.8698, 0.5397, 0.7578], ["O", 0.0468, 0.5921, 0.2796], ["O", 0.7907, 0.4509, 0.4404], ["Be", 0.8658, 0.6752, 0.6199], ["H", 0.0156, 0.058, 0.2066], ["H", 0.272, 0.2894, 0.2173], ["H", 0.3881, 0.5923, 0.2219], ["H", 0.7983, 0.5119, 0.1911], ["H", 0.9897, 0.565, 0.8822], ["H", 0.1781, 0.2376, 0.9151], ["H", 0.6406, 0.0611, 0.904], ["H", 0.4704, 0.1195, 0.9218]]}, "definitions": "The barrier for holes is the channel's valence edge less the insulator's, and that for electrons is the insulator's conduction edge less the channel's. By our own rule, the glass's valence edge passes over one filled level for every 20 anions, which in oxides usually puts it 0.2 to 0.7 eV under the highest, and with nitrogen can put it further. Its conduction edge passes over up to as many empty levels that are spread over fewer than ten atoms.", "run_times": ["r²SCAN and HSE06 on the channel in our DFT code, 2 runs (3 to 12 atoms): 8 to 30 s each on 16 vCPUs (AMD EPYC, Intel Xeon).", "melt, quench and vibrations of the glass with PET-MAD, 6 runs (132 atoms): 3,693 to 4,147 s each on 4 vCPUs (AMD EPYC).", "r²SCAN relaxation of the glass in our DFT code, 6 runs (132 atoms): 195 to 330 s each on 16 vCPUs (AMD EPYC, Intel Xeon).", "levels of the glass in our DFT code, once with HSE06 and twice with dielectric-dependent PBE0, 6 runs (132 atoms): 140 to 276 s each on 16 vCPUs (AMD EPYC, Intel Xeon).", "melt and quench of the film with PET-MAD, 16 runs (158 atoms): 1,900 to 3,773 s each on 4 vCPUs (AMD EPYC, Intel Xeon).", "relaxation of the sheet on the film with PET-MAD and D3, 16 runs (194 atoms): 597 to 996 s each on 4 vCPUs (AMD EPYC).", "r²SCAN+rVV10 relaxation of the stack in our DFT code, 16 runs (194 atoms): 61 to 322 s each on 16 vCPUs (AMD EPYC, Intel Xeon)."]}